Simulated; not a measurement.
{"formula": "BiTeO4", "space_group": "C2", "property": "large polarons", "method": {"name": "r²SCAN, by Fröhlich's model and Feynman's solution of it, from the band masses, the Born charges and the vibrations at Γ", "program": "dft", "known_error": "In our tests on six simple semiconductors and halides, the electrons' coupling lay within 20% of the value that follows from measurements in five (listed by Devreese, arXiv:cond-mat/0004497) and was half of it in CuCl (whose measured phonon we took from memory), and holes, edges of d or f bands and compounds of Pb, Bi or Po weren't tested."}, "notes": ["Spin–orbit coupling is left out. Where an edge is made of the levels of Bi or Te, other than s levels, it can change that carrier's mass severalfold, and the other values change with the mass.", "Masses are in electron masses, at the polar phonons' energy from each band edge, and α is the Fröhlich coupling. The model leaves out short-range forces, which can trap a carrier whatever its α.", "Here k is in the reciprocal vectors of the cell that is given.", "The remaining notes are on the crystal's structure and ground state.", "With spin–orbit coupling a gap in r²SCAN is usually too narrow, so it needn't be nearer the real one than the gap without."], "structure": {"cell": {"a": 12.788, "b": 5.608, "c": 10.306, "beta": 114.56}, "sites": [["Bi", "2a", 0, 0, 0], ["Bi", "2b", 0, 0.0673, 0.5], ["Bi", "4c", 0.2251, 0.5085, 0.0986], ["Te", "4c", -0.0006, 0.552, 0.2493], ["Te", "4c", 0.2328, 0.6301, 0.6354], ["O", "4c", 0.0685, 0.767, 0.4058], ["O", "4c", 0.0784, 0.331, 0.9065], ["O", "4c", 0.1003, 0.6675, 0.1662], ["O", "4c", 0.0989, 0.3019, 0.3584], ["O", "4c", 0.1033, 0.7924, 0.874], ["O", "4c", 0.111, 0.4527, 0.6699], ["O", "4c", 0.1833, 0.9416, 0.6541], ["O", "4c", 0.1849, 0.148, 0.1585]], "relaxed_in": "r²SCAN", "starting_structure": "a calculated one from the Alexandria database"}, "values": {"electron_frohlich_coupling": 2.59, "electron_polaron_binding_meV": 139, "electron_polaron_mass_m_e": 1.5, "hole_frohlich_coupling": 3.52, "hole_polaron_binding_meV": 192, "hole_polaron_mass_m_e": 4.0, "mean_longitudinal_polar_phonon_meV": 52}, "ground_state": {"method": "r²SCAN", "program": "dft", "energy_above_hull_meV_per_atom": 0, "magnetic_order": "none"}, "notes_on_the_results": {"notes": ["ε∞ is 5.31 and ε₀ is 39.2, and 1/ε∞ − 1/ε₀, as a mean over directions, is 0.161. The longitudinal polar modes that screen most lie between 23 and 90 meV. One mean stands for them only roughly.", "Electrons, at the zone-boundary point k = (1, 0, 0): the conductivity mass is 0.84, and α uses ⟨√m⟩² = 0.90. Summed over the polar modes, α is 2.59, and with a mean phonon of 52 meV the length √(ħ/2mω) is 9.1 Å. The polaron is bound by 139 meV, and its mass is 1.5. With the band's anisotropy, the coupling adds to the polaron's mass, to first order, as α = 3.04 would in a round band. By direction and band, the masses run from about 0.38 to 1.6 or more, so one mass stands for them only roughly. Another valley at the zone-boundary point k = (0.5, 0.5, −0.5), 0.12 eV further from the gap, is left out.", "Holes, at the zone-boundary point k = (0.5, 0.5, −0.5): the conductivity mass is 1.3, and α uses ⟨√m⟩² = 1.7. Summed over the polar modes, α is 3.52, and with a mean phonon of 52 meV the length √(ħ/2mω) is 6.6 Å. The polaron is bound by 192 meV, and its mass is 4.0. With the band's anisotropy, the coupling adds to the polaron's mass, to first order, as α = 5.03 would in a round band. By direction and band, the masses run from about 0.47 to 5.9 or more, so one mass stands for them only roughly. The band is no ellipsoid, and by a rough estimate its warping could change the polaron's mass by a tenth to a fifth. Another valley at a point near k = (0, 0.24, 0), 0.10 eV further from the gap, is left out.", "Each band within 0.12 eV of an edge is calculated out to 0.4 Å⁻¹ from it, and interpolated smoothly between the calculated directions. The conductivity mass is from the carriers' mean squared speed in those bands, by Boltzmann's weights. Their kT is set to two fifths of the phonons' energy, so that a parabolic band's current would be carried at that energy.", "For the coupling and the range of masses, a band is taken as a parabola in each direction, which understates α and the polaron's mass where it flattens further out. Where it doesn't reach the phonons' energy, the parabola is fitted where it comes nearest to that, and is rough. In the coupling, a split-off band counts by its Boltzmann factor at 300 K, or is left out if it's over 0.04 eV away and flat in some direction. A polaron's mass is the conductivity mass times the factor that Feynman's whole solution gives for the ellipsoid that best fits its band.", "The remaining notes are on the crystal's structure and ground state.", "Without spin–orbit coupling, a wide gap in r²SCAN of an oxide of Bi is typically within about 10% of the measured edge of absorption."]}, "run_times": {"this_property": ["r²SCAN DFPT Γ-point phonons, permittivity and Born charges with their ground state (24 atoms, 30 k-points, further k-points of its own for the field's response): 97 s on 16 vCPUs (AMD EPYC).", "r²SCAN single point with band energies, 2 runs (24 atoms, 30 k-points): 46 s (bands at 189 k-points) and 50 s (bands at 105 k-points) on 16 vCPUs (AMD EPYC).", "r²SCAN single point with band energies, 6 runs (24 atoms, 30 k-points): from 25 s (bands at 7 k-points) to 4.6 min (bands at 190 k-points) on 4 vCPUs, summing to 6.8 min.", "Together these used 79 vCPU-minutes."]}}